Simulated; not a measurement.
{"formula": "TlAsSe2", "space_group": "P2_1/c", "property": "relaxed structure and ground state", "method": {"name": "LAK", "program": "VASP 6.6.1", "in_general": "The crystal is relaxed with density functional theory in VASP, a plane-wave PAW code, using LAK, a meta-GGA functional, with spin. DFT starts from a learned potential's guess (PET-MAD or PET-OMat) where that lies near the starting structure, and from the starting structure too where the guess goes far. A few collinear magnetic orders are tried wherever a moment survives, and the relaxation keeps the starting symmetry unless such an order lowers it. All this is at 0 K, for perfectly ordered crystals, without zero-point energy, spin–orbit coupling, a Hubbard U or long-range dispersion forces. VASP gives the energies, forces and stresses, and our own optimiser moves the atoms and the cell, with the stress corrected for the finite cutoff.", "caveats": ["Spin–orbit coupling, which is left out, may narrow this gap. In our tests on 202 insulators with thallium, pooled over methods from PBE and r²SCAN to hybrids and G₀W₀, it took 0.15 eV off the gap in the median, and up to 1.0."]}, "structure": {"cell": {"a": 6.559, "b": 25.094, "c": 13.244, "beta": 109.28}, "sites": [["Tl", "4e", 0.0729, 0.1763, 0.2717], ["Tl", "4e", 0.1234, 0.5643, 0.604], ["Tl", "4e", 0.1614, 0.0864, 0.6252], ["Tl", "4e", 0.3361, 0.1657, 1.001], ["As", "4e", 0.1994, 0.7205, 0.0139], ["As", "4e", 0.3267, 0.6876, 0.7607], ["As", "4e", 0.4058, 0.5481, 0.3394], ["As", "4e", 0.4409, 0.0533, 0.406], ["Se", "4e", -0.0406, 0.6929, 0.7485], ["Se", "4e", 0.1438, 0.688, 0.4773], ["Se", "4e", 0.2276, 0.0576, 0.1618], ["Se", "4e", 0.2325, 0.558, 0.1419], ["Se", "4e", 0.3513, 0.0446, 0.8589], ["Se", "4e", 0.3504, 0.5411, 0.896], ["Se", "4e", 0.4861, 0.1987, 0.5449], ["Se", "4e", 0.4081, 0.7214, 0.21]], "relaxed_in": "LAK", "starting_structure": "a measured one from the Crystallography Open Database", "before_relaxation": {"space_group": "P2_1/c", "cell": {"a": 6.243, "b": 23.633, "c": 12.356, "beta": 106.66}, "sites": [["Tl", "4e", 0.0498, 0.1782, 0.2779], ["Tl", "4e", 0.1452, 0.5642, 0.6038], ["Tl", "4e", 0.152, 0.0743, 0.6166], ["Tl", "4e", 0.3366, 0.1716, 0.9951], ["As", "4e", 0.2152, 0.7027, 0.0051], ["As", "4e", 0.3765, 0.6894, 0.7474], ["As", "4e", 0.4101, 0.554, 0.3598], ["As", "4e", 0.4202, 0.0562, 0.3914], ["Se", "4e", 0.0105, 0.6903, 0.7627], ["Se", "4e", 0.1473, 0.6957, 0.4812], ["Se", "4e", 0.2256, 0.065, 0.1639], ["Se", "4e", 0.2292, 0.5674, 0.1479], ["Se", "4e", 0.3398, 0.0442, 0.8714], ["Se", "4e", 0.345, 0.5416, 0.885], ["Se", "4e", 0.4364, 0.1938, 0.5487], ["Se", "4e", 0.4432, 0.7148, 0.2196]]}}, "values": {"volume_Å3_per_atom": 32.15, "density_g_per_cm3": 5.65, "formation_energy_eV_per_atom": -0.316, "band_gap_eV": 1.53, "least_direct_gap_eV": 1.53, "magnetic_order": "none"}, "measured": ["Measured at an unlisted temperature: a = 6.243 Å, b = 23.633 Å, c = 12.356 Å and β = 106.66° (Wacker and Kutoglu, Zeitschrift für Kristallographie - New Crystal Structures, 2003; COD 8100311). The relaxed volume is 17.8% larger. In the measured cell, the relaxed fractional coordinates put the farthest atom 0.45 Å from its measured place. One As atom's 3 nearest Se in the measured crystal lie at a mean of 2.38 Å, and in the relaxed one the same atoms lie at a mean of 2.44 Å. Either the calculation or the measurement may be at fault, since published coordinates are often much less sure than the cell."], "notes_on_the_results": {"notes": ["Relaxed TlAsSe₂: space group P2_1/c, 64 atoms in the primitive cell, 32.15 Å³ per atom, 5.65 g/cm³", "Neighbours: Tl1 has 5 Se at 3.14 to 3.60 Å [1 more Se at 3.78 Å]. Tl2 has 6 Se at 3.17 to 3.70 Å [1 more Se at 4.07 Å]. Tl3 has 6 Se at 3.11 to 3.70 Å [1 more Se at 3.89 Å]. Tl4 has 7 Se at 3.30 to 3.90 Å and 1 Tl at 3.84 Å [1 more Se at 4.66 Å]. As1, As2 and As3 have 3 Se at 2.35 to 2.50 Å [AsSe₃ trigonal pyramid]. As4 has 3 Se (2 at 2.43 and 1 at 2.54 Å) [AsSe₃ trigonal pyramid]. Se1 has 1 As at 2.36 Å and 3 Tl (1 at 3.29, 1 at 3.30 and 1 at 3.38 Å). Se2, Se3 and Se5 have 1 As at 2.35 to 2.42 Å and 4 Tl at 3.11 to 3.66 Å. Se4 has 2 As at 2.43 and 2.50 Å (98° apart) and 2 Tl at 3.65 and 3.70 Å. Se6 and Se8 have 2 As at 2.43 to 2.54 Å (91 to 101° apart) and 3 Tl at 3.44 to 3.90 Å. Se7 has 2 As at 2.47 and 2.49 Å (100° apart) and 1 Tl at 3.54 Å. The shortest Tl–As distance is 3.70 Å.", "DFT ends in this structure both from the starting structure and from a learned potential's guess.", "Formation energy: −0.316 eV per atom, from hcp Tl (space group P6_3/mmc), grey As (space group R-3m) and trigonal Se (space group P3_121).", "Magnetism: no moments survive from a start with parallel spins.", "Band gap (LAK): 1.53 eV, direct, at the zone-boundary point k = (0.5, 0, 0). Spin–orbit coupling, which is left out, may narrow this gap. In our tests on 202 insulators with thallium, pooled over methods from PBE and r²SCAN to hybrids and G₀W₀, it took 0.15 eV off the gap in the median, and up to 1.0. Here k is in the reciprocal axes of the conventional cell."]}, "run_times": {"this_calculation": ["The learned potential PET-MAD, first guess at the structure, which DFT may not use (64 atoms): 17 s on 4 vCPUs (Intel Xeon).", "VASP, LAK single point, 2 runs (64 atoms, 6 k-points, spin-polarised, light settings): 31 to 46 min each on 16 vCPUs.", "The learned potential PET-OMat, finite-difference Hessian to precondition DFT's relaxation, 4 runs (64 atoms): 22 to 28 s each on 4 vCPUs (AMD EPYC), summing to 97 s.", "VASP, LAK relaxation, 4 runs (64 atoms): from 32 min (3 k-points, 6 steps) to 2.8 h (6 k-points, 13 steps) on 32 vCPUs, summing to 6.6 h.", "VASP, LAK single point with band energies (64 atoms, 8 k-points, bands at 72 k-points): 3.2 h on 32 vCPUs (AMD EPYC).", "Together these used 335 vCPU-hours."]}}